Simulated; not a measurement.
{"formula": "Ca6CuGa5", "space_group": "Cmmm", "property": "orbital make-up of the electronic states", "method": {"name": "r²SCAN, with Löwdin's projections of the states", "program": "our DFT code", "known_error": "In our tests on 61 crystals, our DFT code and VASP agreed within 0.05 eV on a centre and 1 point on a share nine times in ten, but another choice of orbitals often changes a share by 10 to 60% of itself, and typically moves a centre by 0.1 eV, or by 0.3 for an early metal's d and 0.7 for a metal's p."}, "notes": ["Our DFT code projects the states on free atoms' orbitals, made orthogonal by Löwdin's method, and our own script averages over energy, so counts and shares are approximate.", "A shell's centre is the mean energy of the middle 80% of its filled states, over all its element's atoms, and its marks are the means around their 10% and 90% points. Its count includes its share of the bonds, so a formally empty shell has one too.", "Energies are from the Fermi level, and states are counted down to −12 eV, or −17 for Ga 4s and Ga 4p. A shell may have gaps between its marks, so its centre is a mean and needn't be a level. Weight in a distant band can pull a mark far out, and the centre too.", "Densities of states are of both spins, and are converged to about 5%, except beside narrow peaks and in dips. Those at the Fermi level are averaged over about 0.1 eV, so beside a steep edge they take in its tail.", "The rest of the states lies in shells that aren't named, such as most elements' outer s, or in no orbital, as between the atoms. Most metals' empty p shells aren't projected on, so their neighbours' counts and shares take in part of that weight.", "The empty d shell of Ca is projected on for the shares, and not for the counts.", "The d shell of Ca is wide enough to take in part of the neighbours' states, so its weight at the Fermi level can be too high."], "structure": {"cell": {"a": 5.121, "b": 15.378, "c": 7.292}, "sites": [["Ca", "4k", 0, 0, 0.246], ["Ca", "8n", 0, 0.3359, 0.2488], ["Cu", "2b", 0.5, 0, 0], ["Ga", "2c", 0.5, 0, 0.5], ["Ga", "4i", 0, 0.1696, 0], ["Ga", "4j", 0, 0.1682, 0.5]], "relaxed_in": "r²SCAN", "starting_structure": "a calculated one from the Alexandria database"}, "values": {"filled_shells": {"Cu 3d": {"electrons_per_atom": 9.9, "centre_eV": -2.59, "lower_mark_eV": -2.7, "upper_mark_eV": -2.4}, "Ga 4s": {"electrons_per_atom": 1.6, "centre_eV": -5.84, "lower_mark_eV": -7.1, "upper_mark_eV": -3.0}, "Ga 4p": {"electrons_per_atom": 2.8, "centre_eV": -1.45, "lower_mark_eV": -4.0, "upper_mark_eV": -0.4}}, "states_at_the_fermi_level_per_eV_per_atom": 0.56, "mean_states_per_eV_per_atom_in_ranges_from_the_fermi_level": {"−1.5 to 0 eV": 0.62, "−0.3 to 0 eV": 0.51, "0 to 0.3 eV": 0.45, "0 to 1.5 eV": 0.43}, "shares_at_the_fermi_level_percent": {"Ga 4p": 50, "Ca 3d": 36, "Ga 4s": 3, "Cu 3d": 1, "the rest": 10}, "states_at_the_fermi_level_per_eV_per_atom_of_its_element": {"Ca 3d": 0.4, "Cu 3d": 0.089, "Ga 4s": 0.046, "Ga 4p": 0.67}}, "ground_state": {"method": "r²SCAN", "program": "our DFT code", "energy_above_hull_meV_per_atom": 80, "magnetic_order": "none"}, "notes_on_the_results": {"notes": ["Within 1.5 eV of the Fermi level the density of states, per eV and atom and averaged over about 0.1 eV, is highest (0.86) at −1.15 eV. It stays above half of that from −1.78 to −0.48 eV, which reaches beyond those 1.5 eV. Within 1.5 eV of the Fermi level it is lowest (0.37) at +1.15 eV.", "The remaining notes are on the crystal's structure and ground state.", "The crystal's relaxation began in space group P2/m with 12 atoms in the primitive cell, and ended within 0.03 Å of the higher symmetry of space group Cmmm."]}, "run_times": {"this_property": ["Our DFT code, r²SCAN single point with density of states, 2 runs (12 atoms, 175 k-points, 1,134-point k-mesh for the density of states): 49 to 54 s each on 16 vCPUs (AMD EPYC).", "Of these, the runs added for the analysis of the shells (methods run: r²SCAN) used 14 vCPU-minutes.", "Of these, the runs added for the analysis of the Fermi level (methods run: r²SCAN) used 13 vCPU-minutes.", "A calculation may also rest on runs that weren't added for it."]}}